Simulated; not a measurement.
{"fragment": "Ti(CH3)(NH3)Cp2", "formula": "TiC11H16N", "abbreviations": {"Cp": "cyclopentadienyl, C5H5"}, "face": "TiN(100)", "about": "Part of a network of reactions for the thermal atomic layer deposition of TiN on itself. The slab was cut from the crystal at rev-vdW-DF2's lattice (a = 4.230 Å), and is 6.4 Å thick, with its lowest 50% of atoms held and N and Ti outermost. In rev-vdW-DF2 it had the lowest surface energy of 6 endings with the film's own formula, of 6 low-index faces that aren't polar, each in its smallest cell. In rev-vdW-DF2's tests of this slab with Cl, CO and an adatom, a finer k-mesh than the energies' moved an energy of adsorption by up to 0.03 eV (1.4%), a wider cell (where the site was the same) by 0.010 eV (0.5%), and more held layers by 0.12 eV (6.2%), where the percentages are of those energies' mean size. Its low work function can bring the program's warning of density in the vacuum, but 7.5 Å more vacuum moved the energies of NH₃, NH₂ and Br by under 0.001 eV (0.1% of their binding). Vibrations are taken on a rigid slab, so by the reduced mass the stretch of a bond to one of its N, other than H's, can be a quarter or more too low.", "method": "Plane-wave PAW DFT. rev-vdW-DF2 made the structures and vibrations, from starts that learned potentials proposed, and r²SCAN+rVV10, optB88-vdW and RPBE are single points on those structures. optB88-vdW is close kin to rev-vdW-DF2, so their agreement shows little, and RPBE has no dispersion, so it binds large fragments too weakly. A star marks what is adsorbed. Each fragment is alone in its cell on a clean face, where a film that grows is crowded and rough. Energies are electronic, with no zero-point energy unless they say so. The slab is Ti60N60, with its lowest 60 atoms held, in a cell of 1.34 nm² by 27.5 Å, with a dipole correction. Its k-mesh is 2×2 shifted for structures and 2×2 shifted for energies, which are extrapolated from a Gaussian smearing of 0.2 eV. Each energy had a search for lower electronic states. rev-vdW-DF2's also tested for a magnet, and the other methods have spin only where it found one. Free molecules and solids were relaxed in rev-vdW-DF2 too, in cells and meshes of their own, and each method has one cutoff for them and the slab. Atoms count as bonded within 1.22 times the sum of their covalent radii plus 0.1 Å, and hollows of different stacking aren't told apart. Wavenumbers are with the slab held still, so by the reduced mass the stretch of a bond to one of its atoms is too low, by up to about half where that atom is much the lighter.", "search": "The learned potential PET-MAD relaxed 112 starts, which were made by docking it at random sites. It then tried 96 changes to the lowest. Another learned potential relaxed 144 more starts. DFT relaxed 4 of the proposed structures.", "known_errors": ["Against 9 binding energies of H, O and small molecules on Ru, Rh and Ir, derived from measurements, the mean absolute error was 0.33 eV (29% of the mean size) in rev-vdW-DF2, 0.49 (43%) in r²SCAN+rVV10, 0.33 (29%) in optB88-vdW and 0.29 (25%) in RPBE. In rev-vdW-DF2, all of them were too strong. RPBE's error is mostly that of NH₃ and two alkanes, which it binds too weakly or not at all. In rev-vdW-DF2, 7 differences between them of over 0.2 eV (0.61 on average) were 25% off, and 100% had the right sign. So rev-vdW-DF2 missed our pass mark (0.2 eV and 25%, with differences under 50% off and 85% right in sign). Trends between faces are barely tested. No measured case had a halogen, a precursor or a large ligand, or was on Mo or a compound.", "In all 26 whole reactions that were checked against tabulated enthalpies (of metal halides, carbonyls and RuO₄), all four methods put the way from the gaseous precursor to the film too far uphill, by a mean 1.6 to 1.9 eV a molecule (47% to 57% of the mean size). Their spread doesn't show this error, and how it's shared among the steps is unknown.", "A random 75 early fragments were searched again, about three times as hard and from another seed. In rev-vdW-DF2 that found a state over 0.1 eV lower (3% of a mean formation energy) in 6 of them, by at most 0.8 eV. The larger ones among them had had about 50 to 65 starts on PET-MAD, where later ones have 112."], "first_starts_that_became_something_else_on_PET-MAD": {"Ti(CH3)Cp2* + NH3*": 4, "Ti(NH3)Cp2* + CH3*": 4, "TiH(cyclo[CCHCHCHCH])(NH3)(Cp)* + CH3*": 1}, "formation_energy_eV": {"reaction": "Ti(solid) + 11 CH4(g) + NH3(g) → Ti(CH3)(NH3)Cp2* + 15.5 H2(g)", "rev-vdW-DF2": 9.63, "r²SCAN+rVV10": 10.56, "optB88-vdW": 9.29, "RPBE": 12.58, "range": "3.29 eV, 31% of their mean size (1.27 eV without RPBE)", "signs": "agree"}, "in_rev-vdW-DF2": {"bonded": "no bond to the slab", "bonds_to_the_slab_Å": "none, and the nearest contact is 2.12 Å", "own_bonds_Å": {"Ti1–C2": 2.24, "Ti1–C6": 2.42, "Ti1–C8": 2.44, "C6–C8": 1.41, "Ti1–C10": 2.38, "C8–C10": 1.42, "Ti1–C12": 2.35, "C10–C12": 1.42, "Ti1–C14": 2.37, "C6–C14": 1.43, "C12–C14": 1.42, "Ti1–C16": 2.37, "Ti1–C18": 2.39, "C16–C18": 1.42, "Ti1–C20": 2.39, "C18–C20": 1.41, "Ti1–C22": 2.39, "C20–C22": 1.42, "Ti1–C24": 2.38, "C16–C24": 1.42, "C22–C24": 1.41, "Ti1–N26": 2.27}, "bader_charge_e": 0.03, "bader_charges_e": {"Ti1": 1.59, "C2": -0.39, "C6": -0.14, "C8": -0.1, "C10": -0.15, "C12": -0.14, "C14": -0.17, "C16": -0.15, "C18": -0.11, "C20": -0.14, "C22": -0.13, "C24": -0.15, "N26": -1.08}, "work_function_eV": {"clean": 3.18, "with_it": 2.9}, "moment_of_the_cell_μB": 0.93, "largest_move_of_a_slab_atom_Å": 0.07, "wavenumbers_cm-1": "32 39 41 59 61 64 65 109 175 184 201 205 226 237 243 263 267 294 303 329 379 389 439 567 590 593 596 599 605 639 750 766 769 778 784 793 802 828 830 830 834 861 870 882 898 1000 1002 1009 1015 1026 1051 1053 1057 1058 1124 1127 1198 1247 1251 1358 1361 1366 1371 1383 1413 1423 1424 1429 1436 1596 1610 2872 2975 3005 3079 3114 3123 3125 3128 3130 3135 3139 3149 3156 3160 3379 3446", "structure_Å": "Ti1 0.00 0.00 4.49; C2 -1.16 -0.74 2.73; H3 -0.38 -0.83 1.95; H4 -1.64 -1.72 2.86; H5 -1.93 0.00 2.44; C6 2.13 -0.72 3.59; H7 2.55 -0.29 2.68; C8 1.31 -1.87 3.66; H9 0.97 -2.46 2.80; C10 0.98 -2.10 5.01; H11 0.37 -2.92 5.39; C12 1.62 -1.10 5.79; H13 1.59 -1.02 6.87; C14 2.32 -0.23 4.91; H15 2.92 0.63 5.20; C16 -1.89 1.36 4.93; H17 -2.34 1.92 4.11; C18 -2.25 0.04 5.31; H19 -3.00 -0.58 4.84; C20 -1.42 -0.33 6.39; H21 -1.43 -1.30 6.90; C22 -0.55 0.76 6.69; H23 0.20 0.79 7.47; C24 -0.85 1.81 5.79; H25 -0.36 2.78 5.77; N26 0.49 1.68 3.04; H27 0.27 1.39 2.07; H28 1.47 1.97 3.06; H29 -0.07 2.52 3.22"}, "run_times": ["a search for a fragment's poses with the learned potential PET-MAD (149 atoms): 1,292 s on 16 vCPUs (Intel Xeon).", "relaxations with a learned potential, and not DFT (149 atoms): 24 s on one shared H100.", "rev-vdW-DF2 relaxation of a slab, 5 runs (120 to 149 atoms): 53 to 2,113 s each on 16 vCPUs (AMD EPYC, Intel Xeon).", "rev-vdW-DF2 single point on a slab, with a search for lower electronic states, 3 runs (120 to 149 atoms): 42 to 694 s each on 16 vCPUs (AMD EPYC).", "r²SCAN+rVV10 single point on a slab, with a search for lower electronic states, 2 runs (120 to 149 atoms): 413 to 912 s each on 16 vCPUs (Intel Xeon).", "optB88-vdW single point on a slab, with a search for lower electronic states, 2 runs (120 to 149 atoms): 58 to 754 s each on 16 vCPUs (AMD EPYC).", "RPBE single point on a slab, with a search for lower electronic states, 2 runs (120 to 149 atoms): 42 to 884 s each on 16 vCPUs (AMD EPYC, Intel Xeon).", "rev-vdW-DF2 force constants of an adsorbate by finite differences in the DFT code, 5 runs (149 atoms): 1,853 to 5,437 s each on 16 vCPUs (AMD EPYC, Intel Xeon)."]}